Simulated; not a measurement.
{"formula": "Na3CeNp2Se6", "space_group": "C2/m", "property": "refractive index and optical absorption", "method": {"name": "r²SCAN+rVV10 by independent particles, moved to HSE06's gap, without excitons, local fields, phonons or spin–orbit coupling", "program": "dft", "known_error": "We have no test on magnets, and in our tests on 54 other crystals with direct gaps over 1.2 eV, it missed the refractive index measured below the gap by 3% on average."}, "notes": ["Spin–orbit coupling, which is left out, splits a partly filled f shell, and may change the gap and this spectrum markedly.", "The onsets share the error of HSE06's gap. We have no test on such magnets, and in our tests on four magnetic dioxides of actinides HSE06 missed the measured gap by 0.3 eV on average.", "Coordinates of k are in the reciprocal axes of the conventional cell.", "The remaining notes are on the crystal's structure and ground state.", "r²SCAN leaves the 4f electron of trivalent Ce at the Fermi level, which can make an insulator a metal. A partly filled 4f shell has several states in r²SCAN, and a calculation can end in one that is up to 0.1 eV per atom above the lowest.", "A partly filled 5f shell has several states in r²SCAN, and a calculation can end in one that is up to 0.1 eV per atom above the lowest, with another gap and another ranking of the magnetic orders.", "The ground state's moments on neptunium are the spins alone, without the orbital moments that spin–orbit coupling brings. The real moments on neptunium, and their order, may be quite different, or they may vanish.", "r²SCAN puts the filled 5f levels of neptunium too high and the empty ones too low, so the real gap may be much wider than r²SCAN's.", "With spin–orbit coupling a gap in r²SCAN+rVV10 is usually too narrow, so it needn't be nearer the real one than the gap without.", "r²SCAN+rVV10 can choose the wrong magnetic order, or give one to a crystal that really has none."], "caution": "Some of these results are doubtful; see the notes after them.", "values": {"refractive_index_at_long_wavelengths": 2.42, "electronic_permittivity": 5.86, "refractive_index_at_589_nm": 2.85, "refractive_index_at_589_nm_by_polarisation": {"nearly perpendicular to the ab plane": 2.39, "at 4° from a": 2.84, "along b": 3.26}, "birefringence_at_long_wavelengths": 0.325, "birefringence_at_589_nm": 0.876, "abbe_number": null, "onset_of_direct_absorption_at_1_per_μm_eV": 2.11, "onset_above_band_gap_eV": 0.56, "onset_of_direct_absorption_at_10_per_μm_eV": 2.35, "direct_absorption_at_589_nm_per_μm": 0.98, "efficiency_of_an_ideal_solar_cell_0.5_μm_thick_by_direct_absorption_percent": 15.9}, "structure": {"cell": {"a": 7.373, "b": 12.786, "c": 7.278, "beta": 109.78}, "sites": [["Na", "2a", 0, 0, 0], ["Na", "4g", 0, 0.3339, 0], ["Ce", "2d", 0, 0.5, 0.5], ["Np", "4h", 0, 0.1666, 0.5], ["Se", "4i", 0.243, 0, 0.7397], ["Se", "8j", 0.2479, 0.332, 0.7391]], "relaxed_in": "r²SCAN+rVV10", "starting_structure": "a calculated one from the Alexandria database"}, "ground_state": {"method": "r²SCAN+rVV10", "program": "dft", "energy_above_hull_meV_per_atom": 0, "magnetic_order": "ferromagnetic", "kind_of_order_is_decided_in_this_method": false}, "notes_on_the_results": {"notes": ["Every transition is moved up by 1.16 eV, which makes the least direct gap 1.84 eV, as in HSE06. The band gap in HSE06 is 1.54 eV, and without phonons nothing is absorbed between the two.", "The transition across r²SCAN+rVV10's least direct gap, at the zone-boundary point k = (0, 1, 0), is weak: its Kane energy 2|p|²/m is 0.01 eV, as a mean over polarisations. The first transition at that point whose mean Kane energy is 1 eV or more lies 2.36 eV higher.", "Some polarisation reaches 1 per μm at 2.00 eV, and at 2.37 eV all of them do, a spread of 0.37 eV. The first polarisation lies along b and the last along c, 90° apart.", "Up to 9 eV, the mean ε₂, smoothed by 0.1 eV, has peaks of 3.9 at 2.5 eV, 6.3 at 4.9 eV and 9.3 at 8.1 eV.", "Light of 589 nm lies above the direct gap, so the index there is the real part of a complex one, which we haven't tested and which can change fast with the wavelength. The mean index doesn't rise from 656 nm to 486, where it is 2.69 and 2.69, so it has no Abbe number.", "Sunlight (AM1.5G) offers 27.5 mA/cm² above the band gap of 1.54 eV, of which a film 500 nm thick on a mirror, with no reflection at its front, absorbs 14.1 by direct transitions. With only the radiative loss of a perfect absorber with that gap, a film's efficiency would be 15.9%. With so indirect a gap a real film also absorbs with a phonon's help, as silicon does, and could be far more efficient. That is as uncertain as the absorption near the edge.", "The shift exceeds the gap that it corrects, so the strength of the absorption near the edge is uncertain. Where that absorption is strong, the index is uncertain too, even at long wavelengths. In a magnet one shift for all transitions is crude, and those within an ion's own shell, which colour many such crystals, are missing. With Np, spin–orbit coupling could lower the edge by anything from almost nothing to about 1.2 eV, and no value from this spectrum is corrected for that. If p, d or f levels of Np form a band edge, spin–orbit coupling mixes them, which can brighten a weak or forbidden transition, though not one that parity forbids, and can shrink the spread between polarisations. r²SCAN+rVV10 misplaces the f levels of Ce and Np, so the transitions from or to them are unreliable.", "The remaining notes are on the crystal's structure and ground state.", "The magnetic order is undecided, since the lowest states are too close to rank with confidence.", "The gap depends on the order: in r²SCAN+rVV10 and on the same k-points, another state, with opposed spins and no net moment, has a gap that is 0.11 eV wider."]}, "run_times": {"this_property": ["HSE06 single point with band energies, with its SCF unconverged, 2 runs (12 atoms, 3×3×3 k-mesh, bands at 7 k-points, spin-polarised): 51 s to 2.5 min each on 16 vCPUs.", "PBEsol+U single point, 2 runs (12 atoms, 8 k-points, spin-polarised): 29 s to 2.5 min each on 4 vCPUs.", "PBEsol+U search for the lowest filling of the orbitals (12 atoms, 8 k-points, spin-polarised, light settings): 63 s on 4 vCPUs (AMD EPYC).", "HSE06 single point with band energies (12 atoms, 3×3×3 k-mesh, bands at 7 k-points, spin-polarised): 13 min on 16 vCPUs (Intel Xeon).", "r²SCAN+rVV10 single point with independent-particle optics, 2 runs (12 atoms, 150 k-points, spin-polarised): 8.5 min (1 k-point for the optics, 55 empty bands) and 41 min (95 empty bands, k·p interpolation between the k-points) on 16 vCPUs (Intel Xeon).", "Together these used 18 vCPU-hours."]}}